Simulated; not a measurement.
{"material": "amorphous Hf₀.₆Ta₀.₄O₂.₂ on InP", "family": "amorphous insulators on silicon, germanium and other cubic channels", "design": {"channel": "InP", "host": "Hf", "guest": "Ta", "share": 0.4, "nitrogen": 0}, "what": "one periodic stack of amorphous Hf₀.₆Ta₀.₄O₂.₂ and InP(001), with two interfaces", "formula": "Hf27In48Ta18O111P40", "method": "A stack is periodic, with two abrupt interfaces on InP(001), and has no native oxide, interlayer, hydrogen or fixed charge. Both of the channel's faces end in In. The insulator has just enough extra anions to take the electrons of the faces' cut bonds. The insulator was melted and quenched between the faces by the learned potential PET-MAD, with every mass set to 25 u, under restraints that keep the channel whole, its back bonds free of anions, the anions apart and the film unpolarised. Then r²SCAN relaxed it for up to about eight steps at one k-point, with the channel's inner planes held, and lined up the two sides by the potentials at their atoms. The insulator's edges are medians over 6 cells of the glass alone, which PET-MAD quenched and r²SCAN relaxed. They are from PBE0 with 1/ε∞ of exact exchange, in one snapshot of PET-MAD's zero-point and 300 K vibrations. The channel's edges are HSE06's at r²SCAN's lattice, with the valence edge raised as spin–orbit coupling raises r²SCAN's. The code is our DFT code, but for the channel's lattice and spin–orbit shift and the glass's ε∞, which are VASP's.", "check_against_measurements": {"summary": "This method failed its check, against internal photoemission from one group on 12 channels and photoemission from seven groups on silicon. Between channels, a change in the insulator's conduction edge over the channel's valence edge was 0.68 eV off (root mean square), where 0.5 was allowed and predicting no change gives 0.70. A change of insulator was 0.69 eV off for electrons, against 0.64, and 0.87 for holes, against 0.92. Without silica, both were about twice as far off as predicting no change. Against internal photoemission, the conduction edges of insulators other than silica lay 0.5 eV too low on silicon, on average, and 0.5 eV too high on germanium. Barriers for holes were 0.7 eV too high on average, and Al₂O₃'s and HfO₂'s on silicon 0.9 to 2.3 eV too high. Nine of the alloy channels weren't compared, SiGe among them. The channel's gap, which the barrier for electrons subtracts, is unchecked, as are the density, the permittivity and the bonds.", "properties": {}}, "caveats": ["The potential feels no long-range field, and it sets where the ions near the interface end up, and so the interface's dipole. Melting eight pairs again in r²SCAN moved their mean barriers by up to 0.7 eV, and the standard errors leave that out.", "A stack has a gap if r²SCAN gives it over 0.3 eV at its one k-point. The others are averaged in, and the mean is unsound if they are the majority.", "By our own rule, a cell is partly crystallised if its cations' strongest Bragg peak is over half a perfect crystal's. Glassy ones have 0.15 to 0.4 of it, and some lie between.", "The hybrid's gaps of these glasses can miss those of real films by about 2 eV either way. Silica's is 9.9 eV against a measured 8.9 (Afanas'ev and Stesmans, 2000)."], "this_stack": {"electron_barrier_ev": 2.257, "hole_barrier_ev": 2.324, "r2scan_gap_at_one_k_point_ev": 1.674}, "mean_of_all_stacks": {"electron_barrier_ev": 2.285, "hole_barrier_ev": 2.296, "percent_with_a_gap": 100.0}, "partly_crystallised": false, "strongest_bragg_peak_of_the_cations": 0.439, "mean_atom_of_the_channel_faces": {"bonds_to_insulator_anions": 2.625, "bonds_to_insulator_cations": 0.062, "bonds_along_the_face": 0.0, "share_with_under_four_bonds": 0.0}, "largest_force_left_ev_angstrom": 0.072, "quench_ps": 13.8, "structure_from_learned_potential": {"lattice_angstrom": [[11.81, 0.0, 0.0], [0.0, 11.81, 0.0], [0.0, 0.0, 32.926]], "sites_fractional": [["In", 0.0097, 0.0411, 0.4557], ["In", 0.2259, 0.2478, 0.436], ["In", 0.9977, 0.4975, 0.4406], ["In", 0.2553, 0.754, 0.4451], ["In", 0.5272, 0.0093, 0.4426], ["In", 0.7569, 0.2564, 0.4462], ["In", 0.4892, 0.4834, 0.4467], ["In", 0.7292, 0.7465, 0.4685], ["P", 0.1178, 0.3809, 0.3923], ["P", 0.3746, 0.1204, 0.4051], ["P", 0.1206, 0.8849, 0.4081], ["P", 0.3815, 0.626, 0.4023], ["P", 0.6233, 0.3722, 0.4018], ["P", 0.8787, 0.1244, 0.4013], ["P", 0.6355, 0.8591, 0.4054], ["P", 0.8692, 0.6409, 0.4072], ["In", 0.9936, 0.2447, 0.3547], ["In", 0.247, 0.9949, 0.3591], ["In", 0.0009, 0.754, 0.3605], ["In", 0.2565, 0.5069, 0.3562], ["In", 0.4988, 0.2483, 0.358], ["In", 0.7518, 0.9963, 0.3593], ["In", 0.5039, 0.7508, 0.3579], ["In", 0.7538, 0.5062, 0.3601], ["P", 0.125, 0.125, 0.3138], ["P", 0.375, 0.375, 0.3138], ["P", 0.125, 0.625, 0.3138], ["P", 0.375, 0.875, 0.3138], ["P", 0.625, 0.125, 0.3138], ["P", 0.875, 0.375, 0.3138], ["P", 0.625, 0.625, 0.3138], ["P", 0.875, 0.875, 0.3138], ["In", 0.0, 0.0, 0.269], ["In", 0.25, 0.25, 0.269], ["In", 0.0, 0.5, 0.269], ["In", 0.25, 0.75, 0.269], ["In", 0.5, 0.0, 0.269], ["In", 0.75, 0.25, 0.269], ["In", 0.5, 0.5, 0.269], ["In", 0.75, 0.75, 0.269], ["P", 0.125, 0.375, 0.2242], ["P", 0.375, 0.125, 0.2242], ["P", 0.125, 0.875, 0.2242], ["P", 0.375, 0.625, 0.2242], ["P", 0.625, 0.375, 0.2242], ["P", 0.875, 0.125, 0.2242], ["P", 0.625, 0.875, 0.2242], ["P", 0.875, 0.625, 0.2242], ["In", 0.0, 0.25, 0.1793], ["In", 0.25, 0.0, 0.1793], ["In", 0.0, 0.75, 0.1793], ["In", 0.25, 0.5, 0.1793], ["In", 0.5, 0.25, 0.1793], ["In", 0.75, 0.0, 0.1793], ["In", 0.5, 0.75, 0.1793], ["In", 0.75, 0.5, 0.1793], ["P", 0.125, 0.125, 0.1345], ["P", 0.375, 0.375, 0.1345], ["P", 0.125, 0.625, 0.1345], ["P", 0.375, 0.875, 0.1345], ["P", 0.625, 0.125, 0.1345], ["P", 0.875, 0.375, 0.1345], ["P", 0.625, 0.625, 0.1345], ["P", 0.875, 0.875, 0.1345], ["In", 0.9996, 0.9989, 0.0906], ["In", 0.2559, 0.2489, 0.0891], ["In", 0.9971, 0.499, 0.0889], ["In", 0.2542, 0.75, 0.0893], ["In", 0.4997, 0.9978, 0.0884], ["In", 0.7536, 0.2501, 0.0872], ["In", 0.502, 0.4953, 0.0881], ["In", 0.7496, 0.7506, 0.0892], ["P", 0.1277, 0.3719, 0.0441], ["P", 0.38, 0.1272, 0.0419], ["P", 0.1307, 0.8821, 0.0461], ["P", 0.3688, 0.6172, 0.0438], ["P", 0.6358, 0.3834, 0.0409], ["P", 0.8744, 0.1125, 0.0442], ["P", 0.6286, 0.8776, 0.0426], ["P", 0.8614, 0.6141, 0.0453], ["In", 0.0059, 0.2386, 0.0021], ["In", 0.2259, 0.0281, 0.999], ["In", 0.9936, 0.7497, 0.0118], ["In", 0.2223, 0.5122, 0.9957], ["In", 0.5381, 0.2302, 0.0], ["In", 0.757, 0.9929, 0.9912], ["In", 0.5184, 0.7237, 0.005], ["In", 0.7474, 0.5028, 0.9836], ["Ta", 0.0599, 0.6727, 0.6058], ["O", 0.6377, 0.6478, 0.964], ["O", 0.6856, 0.3937, 0.9352], ["O", 0.1626, 0.1199, 0.8672], ["O", 0.1883, 0.6172, 0.4785], ["O", 0.6072, 0.4773, 0.8137], ["Ta", 0.3963, 0.847, 0.7837], ["O", 0.6437, 0.9578, 0.6123], ["O", 0.6472, 0.6472, 0.6242], ["Hf", 0.6912, 0.5101, 0.7576], ["O", 0.4404, 0.7114, 0.5609], ["O", 0.4367, 0.2798, 0.9535], ["O", 0.2118, 0.208, 0.7778], ["O", 0.1004, 0.6377, 0.9779], ["O", 0.1109, 0.4344, 0.9448], ["O", 0.6344, 0.4066, 0.6468], ["Hf", 0.1053, 0.7716, 0.8696], ["Ta", 0.5022, 0.1452, 0.8623], ["O", 0.6212, 0.3701, 0.7357], ["O", 0.3598, 0.9799, 0.7448], ["Ta", 0.3728, 0.3593, 0.5856], ["Ta", 0.623, 0.7522, 0.9147], ["O", 0.6552, 0.6219, 0.7117], ["O", 0.8647, 0.3228, 0.9791], ["O", 0.9711, 0.247, 0.9114], ["O", 0.6992, 0.8771, 0.9409], ["O", 0.9684, 0.7335, 0.7391], ["O", 0.9804, 0.7435, 0.5638], ["O", 0.5838, 0.9464, 0.5013], ["Ta", 0.0559, 0.6722, 0.7812], ["Ta", 0.3264, 0.6, 0.7282], ["O", 0.6566, 0.1185, 0.4628], ["O", 0.6408, 0.1293, 0.558], ["Hf", 0.496, 0.0691, 0.5997], ["Ta", 0.7955, 0.1698, 0.8306], ["O", 0.7683, 0.775, 0.6771], ["Hf", 0.0229, 0.084, 0.9062], ["Hf", 0.8712, 0.8694, 0.9189], ["O", 0.1742, 0.6047, 0.7461], ["O", 0.0959, 0.4148, 0.4904], ["O", 0.3212, 0.3866, 0.4601], ["O", 0.2584, 0.8317, 0.8882], ["O", 0.4569, 0.5521, 0.7557], ["O", 0.8436, 0.0107, 0.5683], ["O", 0.2721, 0.3291, 0.8904], ["O", 0.9528, 0.7041, 0.8289], ["Hf", 0.4438, 0.547, 0.8191], ["O", 0.3205, 0.9428, 0.9581], ["O", 0.0727, 0.3265, 0.8317], ["O", 0.8708, 0.3879, 0.4673], ["O", 0.4255, 0.0306, 0.651], ["O", 0.6282, 0.1013, 0.7122], ["O", 0.9054, 0.4235, 0.5435], ["O", 0.374, 0.8364, 0.4825], ["O", 0.2793, 0.4054, 0.7281], ["O", 0.4391, 0.0398, 0.8976], ["O", 0.5097, 0.3682, 0.555], ["O", 0.525, 0.2927, 0.8798], ["O", 0.4457, 0.2174, 0.7009], ["O", 0.7855, 0.2309, 0.6896], ["O", 0.7501, 0.2787, 0.8741], ["Hf", 0.666, 0.305, 0.5739], ["O", 0.0018, 0.3334, 0.6594], ["O", 0.4035, 0.7105, 0.8152], ["O", 0.2002, 0.1738, 0.6934], ["O", 0.5977, 0.7216, 0.5133], ["Hf", 0.9283, 0.8882, 0.539], ["Hf", 0.7859, 0.6609, 0.8381], ["O", 0.3475, 0.7553, 0.7372], ["O", 0.8813, 0.5551, 0.9481], ["Hf", 0.3677, 0.6688, 0.6183], ["O", 0.067, 0.522, 0.805], ["Ta", 0.9339, 0.4354, 0.8243], ["Ta", 0.239, 0.087, 0.8186], ["O", 0.7663, 0.7941, 0.8767], ["O", 0.4611, 0.7868, 0.6383], ["O", 0.8639, 0.0526, 0.9319], ["Ta", 0.2469, 0.4802, 0.4985], ["Hf", 0.6496, 0.4354, 0.8761], ["Hf", 0.678, 0.7893, 0.7374], ["O", 0.1026, 0.1166, 0.963], ["O", 0.0978, 0.1889, 0.4738], ["O", 0.306, 0.462, 0.8105], ["O", 0.9958, 0.4685, 0.8801], ["O", 0.8572, 0.3045, 0.8046], ["Hf", 0.9872, 0.2824, 0.512], ["Hf", 0.4788, 0.0174, 0.7063], ["Ta", 0.0263, 0.5757, 0.929], ["Hf", 0.104, 0.0847, 0.7338], ["O", 0.6209, 0.5103, 0.489], ["O", 0.2108, 0.7141, 0.6014], ["Hf", 0.1758, 0.3806, 0.7844], ["O", 0.8239, 0.6213, 0.499], ["O", 0.0398, 0.2664, 0.5663], ["Ta", 0.4768, 0.8377, 0.5246], ["Hf", 0.923, 0.3344, 0.71], ["O", 0.7174, 0.3082, 0.5158], ["Hf", 0.7879, 0.2449, 0.9354], ["O", 0.8048, 0.8922, 0.4984], ["O", 0.4361, 0.949, 0.5624], ["O", 0.8443, 0.5039, 0.6268], ["O", 0.956, 0.1617, 0.7306], ["O", 0.5224, 0.8285, 0.8792], ["Ta", 0.7209, 0.5365, 0.6583], ["O", 0.5765, 0.8765, 0.6971], ["Hf", 0.7283, 0.0557, 0.5132], ["O", 0.6902, 0.4863, 0.5625], ["Ta", 0.3882, 0.8859, 0.912], ["O", 0.6147, 0.187, 0.6282], ["Ta", 0.7774, 0.4742, 0.5124], ["O", 0.8065, 0.4947, 0.8569], ["O", 0.335, 0.5925, 0.6722], ["O", 0.914, 0.0957, 0.8526], ["O", 0.5486, 0.8649, 0.773], ["O", 0.6729, 0.1491, 0.967], ["Hf", 0.9255, 0.8401, 0.6946], ["O", 0.3184, 0.354, 0.6413], ["O", 0.3935, 0.2016, 0.585], ["O", 0.3305, 0.9503, 0.8231], ["O", 0.1299, 0.011, 0.7876], ["O", 0.0232, 0.9204, 0.8908], ["O", 0.0417, 0.3783, 0.7475], ["O", 0.7702, 0.1082, 0.7797], ["O", 0.8751, 0.1461, 0.497], ["O", 0.4273, 0.5201, 0.5948], ["Ta", 0.3955, 0.3898, 0.9167], ["Hf", 0.6254, 0.8107, 0.643], ["Ta", 0.3061, 0.287, 0.6923], ["O", 0.643, 0.0999, 0.8447], ["O", 0.851, 0.5284, 0.7852], ["O", 0.8077, 0.4669, 0.7069], ["O", 0.4722, 0.7783, 0.9466], ["O", 0.4752, 0.4936, 0.8795], ["Hf", 0.7674, 0.0871, 0.6175], ["O", 0.8044, 0.9048, 0.738], ["O", 0.3944, 0.1617, 0.8223], ["O", 0.0619, 0.518, 0.601], ["Hf", 0.8002, 0.0768, 0.7223], ["O", 0.4018, 0.542, 0.5054], ["O", 0.8964, 0.8622, 0.9782], ["Hf", 0.1018, 0.3408, 0.8932], ["O", 0.6542, 0.6183, 0.881], ["O", 0.6999, 0.6881, 0.787], ["Hf", 0.536, 0.5657, 0.5434], ["O", 0.045, 0.9448, 0.5061], ["O", 0.1521, 0.7691, 0.8081], ["O", 0.0009, 0.7397, 0.6516], ["O", 0.9712, 0.7285, 0.9115], ["Hf", 0.9569, 0.3757, 0.6037], ["O", 0.3436, 0.4998, 0.9511], ["O", 0.8168, 0.2533, 0.5994], ["O", 0.1459, 0.6245, 0.8899], ["O", 0.046, 0.9545, 0.7047], ["O", 0.8396, 0.0081, 0.6635], ["Hf", 0.6196, 0.2696, 0.6895], ["O", 0.2567, 0.4039, 0.5506]]}, "structure_after_r2scan": {"lattice_angstrom": [[11.81, 0.0, 0.0], [0.0, 11.81, 0.0], [0.0, 0.0, 32.926]], "sites_fractional": [["In", 0.0086, 0.0413, 0.4555], ["In", 0.2229, 0.2475, 0.4376], ["In", 0.9944, 0.4957, 0.4408], ["In", 0.2514, 0.7537, 0.4465], ["In", 0.5225, 0.0078, 0.4443], ["In", 0.7505, 0.2559, 0.4484], ["In", 0.4834, 0.4851, 0.448], ["In", 0.7218, 0.7482, 0.4708], ["P", 0.1156, 0.3796, 0.393], ["P", 0.372, 0.1202, 0.4063], ["P", 0.118, 0.8847, 0.4088], ["P", 0.3782, 0.6276, 0.4032], ["P", 0.6193, 0.3735, 0.4031], ["P", 0.8745, 0.1262, 0.4028], ["P", 0.6325, 0.8587, 0.4071], ["P", 0.8664, 0.6416, 0.4086], ["In", 0.9919, 0.2429, 0.3551], ["In", 0.246, 0.9938, 0.3594], ["In", 0.999, 0.752, 0.3608], ["In", 0.2552, 0.5058, 0.3566], ["In", 0.4979, 0.2478, 0.3585], ["In", 0.7505, 0.9951, 0.36], ["In", 0.5028, 0.7503, 0.3583], ["In", 0.7529, 0.5056, 0.3608], ["P", 0.125, 0.125, 0.3138], ["P", 0.375, 0.375, 0.3138], ["P", 0.125, 0.625, 0.3138], ["P", 0.375, 0.875, 0.3138], ["P", 0.625, 0.125, 0.3138], ["P", 0.875, 0.375, 0.3138], ["P", 0.625, 0.625, 0.3138], ["P", 0.875, 0.875, 0.3138], ["In", 0.0, 0.0, 0.269], ["In", 0.25, 0.25, 0.269], ["In", 0.0, 0.5, 0.269], ["In", 0.25, 0.75, 0.269], ["In", 0.5, 0.0, 0.269], ["In", 0.75, 0.25, 0.269], ["In", 0.5, 0.5, 0.269], ["In", 0.75, 0.75, 0.269], ["P", 0.125, 0.375, 0.2242], ["P", 0.375, 0.125, 0.2242], ["P", 0.125, 0.875, 0.2242], ["P", 0.375, 0.625, 0.2242], ["P", 0.625, 0.375, 0.2242], ["P", 0.875, 0.125, 0.2242], ["P", 0.625, 0.875, 0.2242], ["P", 0.875, 0.625, 0.2242], ["In", 0.0, 0.25, 0.1793], ["In", 0.25, 0.0, 0.1793], ["In", 0.0, 0.75, 0.1793], ["In", 0.25, 0.5, 0.1793], ["In", 0.5, 0.25, 0.1793], ["In", 0.75, 0.0, 0.1793], ["In", 0.5, 0.75, 0.1793], ["In", 0.75, 0.5, 0.1793], ["P", 0.125, 0.125, 0.1345], ["P", 0.375, 0.375, 0.1345], ["P", 0.125, 0.625, 0.1345], ["P", 0.375, 0.875, 0.1345], ["P", 0.625, 0.125, 0.1345], ["P", 0.875, 0.375, 0.1345], ["P", 0.625, 0.625, 0.1345], ["P", 0.875, 0.875, 0.1345], ["In", 0.9983, 0.0002, 0.0907], ["In", 0.254, 0.2507, 0.0897], ["In", 0.9962, 0.5, 0.0893], ["In", 0.2536, 0.7507, 0.0897], ["In", 0.4978, 0.9991, 0.0887], ["In", 0.7512, 0.2526, 0.0875], ["In", 0.5004, 0.4972, 0.0887], ["In", 0.7463, 0.7538, 0.0893], ["P", 0.1266, 0.374, 0.0447], ["P", 0.3787, 0.1306, 0.0431], ["P", 0.1308, 0.8838, 0.0467], ["P", 0.3673, 0.618, 0.0444], ["P", 0.6348, 0.3882, 0.042], ["P", 0.8731, 0.1165, 0.0449], ["P", 0.625, 0.8805, 0.0425], ["P", 0.8603, 0.6166, 0.0464], ["In", 0.0022, 0.2448, 0.0027], ["In", 0.224, 0.0326, 0.0008], ["In", 0.9924, 0.7522, 0.0131], ["In", 0.2201, 0.5145, 0.9967], ["In", 0.533, 0.2372, 0.0015], ["In", 0.7546, 0.9996, 0.9927], ["In", 0.5133, 0.7274, 0.005], ["In", 0.7481, 0.5117, 0.986], ["Ta", 0.055, 0.6767, 0.6097], ["O", 0.6372, 0.6567, 0.9645], ["O", 0.6815, 0.4048, 0.9378], ["O", 0.1521, 0.1447, 0.8699], ["O", 0.1838, 0.6183, 0.4802], ["O", 0.603, 0.4825, 0.817], ["Ta", 0.3876, 0.8612, 0.787], ["O", 0.6392, 0.9625, 0.6146], ["O", 0.6412, 0.6508, 0.6257], ["Hf", 0.6711, 0.5177, 0.7588], ["O", 0.4338, 0.7111, 0.5648], ["O", 0.4224, 0.2943, 0.9585], ["O", 0.2098, 0.2272, 0.7806], ["O", 0.0983, 0.6387, 0.9796], ["O", 0.109, 0.4371, 0.9449], ["O", 0.6204, 0.4119, 0.6506], ["Hf", 0.1017, 0.78, 0.871], ["Ta", 0.4946, 0.1547, 0.8665], ["O", 0.6095, 0.3728, 0.7382], ["O", 0.3453, 0.9856, 0.746], ["Ta", 0.3655, 0.3621, 0.5873], ["Ta", 0.6197, 0.7629, 0.9158], ["O", 0.6516, 0.6315, 0.7116], ["O", 0.8586, 0.3318, 0.9823], ["O", 0.9641, 0.2542, 0.9147], ["O", 0.6978, 0.8841, 0.9433], ["O", 0.9609, 0.7478, 0.7412], ["O", 0.985, 0.7528, 0.5669], ["O", 0.576, 0.9452, 0.5035], ["Ta", 0.0515, 0.6851, 0.7817], ["Ta", 0.3268, 0.5971, 0.7362], ["O", 0.6523, 0.1156, 0.4644], ["O", 0.6361, 0.1297, 0.5594], ["Hf", 0.4898, 0.0716, 0.6022], ["Ta", 0.7868, 0.1788, 0.8331], ["O", 0.7611, 0.7877, 0.6788], ["Hf", 0.016, 0.0904, 0.9091], ["Hf", 0.8697, 0.8743, 0.9218], ["O", 0.1653, 0.6097, 0.7471], ["O", 0.0902, 0.416, 0.492], ["O", 0.3163, 0.3869, 0.4619], ["O", 0.2505, 0.8439, 0.8925], ["O", 0.4759, 0.571, 0.7597], ["O", 0.8396, 0.0125, 0.5707], ["O", 0.2681, 0.3433, 0.8901], ["O", 0.9465, 0.7113, 0.8297], ["Hf", 0.4457, 0.5677, 0.8223], ["O", 0.3314, 0.9437, 0.9646], ["O", 0.0699, 0.3427, 0.8313], ["O", 0.8649, 0.3908, 0.4684], ["O", 0.4225, 0.0338, 0.6539], ["O", 0.62, 0.1053, 0.7151], ["O", 0.8958, 0.4222, 0.5446], ["O", 0.3644, 0.8351, 0.4861], ["O", 0.2832, 0.4137, 0.7302], ["O", 0.4262, 0.0544, 0.9022], ["O", 0.5017, 0.3712, 0.5561], ["O", 0.5207, 0.3002, 0.8861], ["O", 0.4371, 0.2206, 0.7034], ["O", 0.775, 0.2377, 0.6923], ["O", 0.7445, 0.291, 0.876], ["Hf", 0.6579, 0.3052, 0.5726], ["O", 0.9897, 0.3307, 0.6596], ["O", 0.4125, 0.7317, 0.8218], ["O", 0.1914, 0.1816, 0.6959], ["O", 0.5921, 0.7234, 0.5171], ["Hf", 0.9264, 0.8928, 0.5408], ["Hf", 0.7764, 0.6689, 0.8381], ["O", 0.3375, 0.7547, 0.7459], ["O", 0.8809, 0.562, 0.9494], ["Hf", 0.3657, 0.6669, 0.6237], ["O", 0.05, 0.5315, 0.8037], ["Ta", 0.9229, 0.4468, 0.8273], ["Ta", 0.231, 0.108, 0.8213], ["O", 0.7668, 0.7962, 0.8798], ["O", 0.4544, 0.7909, 0.6406], ["O", 0.8616, 0.0566, 0.9354], ["Ta", 0.2414, 0.4811, 0.4997], ["Hf", 0.6437, 0.4456, 0.8786], ["Hf", 0.67, 0.7986, 0.7385], ["O", 0.0999, 0.1197, 0.9645], ["O", 0.0938, 0.1896, 0.4754], ["O", 0.3007, 0.5071, 0.802], ["O", 0.9911, 0.4725, 0.8819], ["O", 0.8548, 0.3129, 0.8076], ["Hf", 0.9818, 0.2826, 0.5128], ["Hf", 0.4721, 0.0183, 0.7095], ["Ta", 0.0255, 0.5805, 0.9299], ["Hf", 0.0941, 0.096, 0.7363], ["O", 0.6146, 0.5153, 0.4902], ["O", 0.2078, 0.7116, 0.6097], ["Hf", 0.1658, 0.4021, 0.7831], ["O", 0.8179, 0.6246, 0.5012], ["O", 0.033, 0.2673, 0.5676], ["Ta", 0.4686, 0.8371, 0.5276], ["Hf", 0.9142, 0.3404, 0.7103], ["O", 0.7061, 0.3111, 0.515], ["Hf", 0.7829, 0.2566, 0.9377], ["O", 0.8001, 0.8918, 0.5013], ["O", 0.4315, 0.9485, 0.5659], ["O", 0.835, 0.5027, 0.6291], ["O", 0.9459, 0.1722, 0.7336], ["O", 0.5234, 0.8546, 0.8832], ["Ta", 0.7121, 0.5385, 0.6602], ["O", 0.5663, 0.878, 0.698], ["Hf", 0.7229, 0.053, 0.5146], ["O", 0.6842, 0.4867, 0.5633], ["Ta", 0.384, 0.8948, 0.915], ["O", 0.6085, 0.1894, 0.6301], ["Ta", 0.7709, 0.4772, 0.5124], ["O", 0.8004, 0.5089, 0.8619], ["O", 0.344, 0.5983, 0.6804], ["O", 0.9026, 0.1038, 0.8558], ["O", 0.5377, 0.8861, 0.7727], ["O", 0.6695, 0.1587, 0.9687], ["Hf", 0.9174, 0.8516, 0.6956], ["O", 0.3109, 0.3571, 0.6433], ["O", 0.3887, 0.2045, 0.5874], ["O", 0.3201, 0.9676, 0.8256], ["O", 0.1203, 0.0306, 0.7913], ["O", 0.0181, 0.9293, 0.8917], ["O", 0.0441, 0.3849, 0.7436], ["O", 0.7615, 0.1182, 0.7821], ["O", 0.8665, 0.1495, 0.4995], ["O", 0.423, 0.5191, 0.5987], ["Ta", 0.3889, 0.3998, 0.9188], ["Hf", 0.6188, 0.8147, 0.644], ["Ta", 0.2997, 0.2921, 0.6945], ["O", 0.6359, 0.1103, 0.8488], ["O", 0.8303, 0.536, 0.7892], ["O", 0.7967, 0.4718, 0.7098], ["O", 0.4659, 0.7758, 0.9459], ["O", 0.4676, 0.5009, 0.8806], ["Hf", 0.7621, 0.0916, 0.6187], ["O", 0.7961, 0.9138, 0.7402], ["O", 0.3887, 0.1772, 0.8263], ["O", 0.0511, 0.5223, 0.6041], ["Hf", 0.7911, 0.0849, 0.7247], ["O", 0.3961, 0.543, 0.5076], ["O", 0.8936, 0.8659, 0.9811], ["Hf", 0.0973, 0.3427, 0.893], ["O", 0.6382, 0.6319, 0.8792], ["O", 0.6843, 0.7007, 0.7888], ["Hf", 0.5294, 0.5675, 0.5455], ["O", 0.0401, 0.9514, 0.5075], ["O", 0.1497, 0.7786, 0.8097], ["O", 0.9919, 0.7443, 0.6549], ["O", 0.9749, 0.7373, 0.9151], ["Hf", 0.9486, 0.3777, 0.604], ["O", 0.339, 0.5149, 0.9512], ["O", 0.807, 0.2586, 0.6007], ["O", 0.1419, 0.6308, 0.8892], ["O", 0.0376, 0.9656, 0.708], ["O", 0.8349, 0.0159, 0.6658], ["Hf", 0.6089, 0.2734, 0.6912], ["O", 0.2493, 0.407, 0.5527]]}, "definitions": "The barrier for holes is the channel's valence edge less the insulator's, and that for electrons is the insulator's conduction edge less the channel's. By our own rule, the glass's valence edge passes over one filled level for every 20 anions, which in oxides usually puts it 0.2 to 0.7 eV under the highest, and with nitrogen can put it further. Its conduction edge passes over up to as many empty levels that are spread over fewer than ten atoms.", "run_times": ["r²SCAN and HSE06 on the channel's crystal in our DFT code (8 atoms): 28 s on 16 vCPUs (AMD EPYC).", "melt, quench and vibrations of the glass with PET-MAD, 6 runs (96 atoms): 2,324 to 2,488 s each on 4 vCPUs (AMD EPYC).", "r²SCAN relaxation of the glass in our DFT code, 6 runs (96 atoms): 133 to 468 s each on 16 vCPUs (AMD EPYC, Intel Xeon).", "levels of the glass in our DFT code, once with HSE06 and twice with dielectric-dependent PBE0, 6 runs (96 atoms): 323 to 641 s each on 16 vCPUs (AMD EPYC, Intel Xeon).", "melt and quench of the insulator on the channel with PET-MAD, 10 runs (244 atoms): 1,042 to 1,376 s each on 16 vCPUs (AMD EPYC).", "r²SCAN relaxation of the stack in our DFT code, 10 runs (244 atoms): 355 to 905 s each on 16 vCPUs (AMD EPYC, Intel Xeon)."]}